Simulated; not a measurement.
{"formula": "LaFe2SiN", "space_group": "Cmcm", "property": "band gap", "method": {"name": "HSE06, without phonons or spin–orbit coupling", "program": "dft", "known_error": "In our tests HSE06 left no gap in two magnets that are measured to have one of about 1 eV or more."}, "notes": ["The calculation keeps the crystal's symmetry, so it could miss a gap that needs orbitals or charges to order, or atoms to pair.", "The remaining notes are on the crystal's structure and ground state.", "r²SCAN can give a metal moments that are too large, or that the real one lacks, and can choose the wrong order."], "caution": "The crystal's structure or ground state is in some doubt; see the notes after the results.", "structure": {"cell": {"a": 3.73, "b": 11.065, "c": 7.247}, "sites": [["La", "4c", 0, 0.4564, 0.25], ["Fe", "8f", 0, 0.1684, 0.0528], ["Si", "4c", 0, 0.7304, 0.25], ["N", "4a", 0, 0, 0]], "relaxed_in": "r²SCAN", "starting_structure": "a calculated one from the Alexandria database"}, "values": {"band_gap_eV": 0.0}, "ground_state": {"method": "r²SCAN", "program": "dft", "energy_above_hull_meV_per_atom": 78, "band_gap_eV": 0.0, "magnetic_order": "antiferromagnetic"}, "notes_on_the_results": {"notes": ["The bands touch, cross or nearly do, so any gap is under 0.05 eV.", "The band edges aren't followed once the gap has closed, so how far the bands overlap or have crossed is unknown.", "The remaining notes are on the crystal's structure and ground state.", "The ground state's bands, in r²SCAN, touch or overlap only slightly, and that functional can close a real gap."]}, "run_times": {"this_property": ["HSE06 single point with band energies, 4 runs (20 atoms, 48 k-points, spin-polarised): from 74 s (bands at 8 k-points) to 98 s (bands at 7 k-points) on 16 vCPUs (AMD EPYC), summing to 5.7 min.", "HSE06 single point with band energies (20 atoms, 48 k-points, bands at 7 k-points, spin-polarised): 62 s on 32 vCPUs (AMD EPYC).", "PBEsol+U single point, 2 runs (20 atoms, 8 k-points, spin-polarised): 9 to 10 s each on 4 vCPUs.", "PBEsol+U search for the lowest filling of the orbitals (20 atoms, 8 k-points, spin-polarised, light settings): 90 s on 4 vCPUs (Intel Xeon).", "Together these used 2.2 vCPU-hours."]}}